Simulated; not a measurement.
{"series": "Exchange of hfac in Cu(hfac)2 with a co-reactant, in the gas", "what_changes": "the co-reactant", "about": "These values are gathered from the members' own records, and the series may have further members that aren't given here. A pair of members is compared in the methods that have both. The methods disagree on it if two put it in opposite orders, each by more than any stated margin, and it's otherwise too close to tell if one is within that margin. Signs are counted likewise. A percentage is null where the mean size is within the margin. Agreement between methods doesn't show that they're right.", "quantities": [{"quantity": "the reaction's enthalpy at 298 K, in kJ/mol", "methods_and_checks": ["Single points, in Gaussian bases, on PBE0-D3(BJ) structures, with shared vibrational and spin–orbit terms. CCSD(T) is in a triple-zeta basis, with MP2's correction to quadruple zeta. A member may never have been made. The check that follows covers only the members that are marked as within it. On 30 measured exchange enthalpies (nearly all the mean, per ligand, of replacing all of a centre's halides, methyls or hydrides with HF or water), ωB97M-V is off by a mean of 5 kJ/mol (11%), and passes the marks that were set beforehand."], "members": [{"member": "H2, which leaves H on the centre and gives H–hfac", "ωB97M-V": 148.7, "PBE0-D3(BJ)": 145.6, "r²SCAN-D4": 161.3, "ωB97M(2)": 150.1}, {"member": "HF, which leaves F on the centre and gives H–hfac", "ωB97M-V": 98.3, "PBE0-D3(BJ)": 97.4, "r²SCAN-D4": 103.6, "ωB97M(2)": 108.2}, {"member": "NH3, which leaves NH2 on the centre and gives H–hfac", "ωB97M-V": 113.0, "PBE0-D3(BJ)": 107.0, "r²SCAN-D4": 107.2, "ωB97M(2)": 103.1}, {"member": "H2O, which leaves OH on the centre and gives H–hfac", "ωB97M-V": 120.8, "PBE0-D3(BJ)": 117.3, "r²SCAN-D4": 119.1, "ωB97M(2)": 122.1}], "agreement": {"margin": 4.0, "all methods": {"on_each_member's_sign": {"agree": 4, "disagree": 0}, "on_each_pair's_order": {"agree": 5, "disagree": 1}}, "PBE0-D3(BJ) against ωB97M-V": {"on_each_member's_sign": {"agree": 4, "disagree": 0}, "on_each_pair's_order": {"agree": 6, "disagree": 0}, "mean_difference": -3.37, "mean_absolute_difference_as_percent_of_the_mean_size": 2.8, "mean_absolute_difference_in_changes_between_members_as_percent_of_their_mean_size": 9.9}, "r²SCAN-D4 against ωB97M-V": {"on_each_member's_sign": {"agree": 4, "disagree": 0}, "on_each_pair's_order": {"agree": 5, "disagree": 0, "too_close_to_tell": 1}, "mean_difference": 2.6, "mean_absolute_difference_as_percent_of_the_mean_size": 5.3, "mean_absolute_difference_in_changes_between_members_as_percent_of_their_mean_size": 39.1}, "ωB97M(2) against ωB97M-V": {"on_each_member's_sign": {"agree": 4, "disagree": 0}, "on_each_pair's_order": {"agree": 5, "disagree": 1}, "mean_difference": 0.675, "mean_absolute_difference_as_percent_of_the_mean_size": 4.7, "mean_absolute_difference_in_changes_between_members_as_percent_of_their_mean_size": 37.4}}}]}